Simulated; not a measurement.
{"formula": "MgF2", "space_group": "P4_2/mnm", "property": "lattice thermal conductivity", "of": {"temperature_K": 300}, "method": {"name": "the phonons' Boltzmann equation with three-phonon, four-phonon and isotope scattering, and wave-like tunnelling between branches, on forces from r²SCAN", "program": "The DFT code, phono3py 4.13 and FourPhonon 1.3, with our own scripts for the force constants", "known_error": "In our test of r²SCAN near 300 K on 44 crystals that are bonded in three dimensions, it lay typically 13% above single crystals' measured values and 50% above polycrystals', and one in ten was off by a factor of 2."}, "notes": ["The conductivity is a mean over directions, for the perfect lattice as it is at 0 K, whether or not that survives to this temperature.", "The force constants were fitted to the forces in 108 randomly displaced supercells, with Born charges found by perturbation theory with r²SCAN.", "The strongest bonds set the cubic forces' share, which says little of a loosely held atom.", "The carriers' medians are weighted by the heat that each mode carries, and that of the free path needn't be the product of the other two. These medians follow whichever modes still carry the heat, so more scattering can raise them.", "Branches are counted from the lowest at each wavevector.", "The phonons' mesh has 2,057 wavevectors, and a listed mode's share of the heat is that of all its equivalent wavevectors together. The modes nearest Γ also stand for the longer waves that the mesh misses, so their shares, and those of the lowest frequencies, depend on the mesh.", "Tunnelling between branches is in the conductivity, and is left out of the shares of the heat and of the medians. Tunnelling isn't calculated again for any figure in grains, with one isotope or without four-phonon scattering.", "The grains' walls are taken to scatter every phonon.", "Wavevectors q are in the reciprocal axes of the conventional cell.", "The remaining notes are on the crystal's structure and ground state.", "The gap of a halide in r²SCAN is typically 25 to 35% too narrow, by our tests."], "values": {"conductivity_W_per_m_K": 22, "conductivity_by_axis_W_per_m_K": {"a": 18, "b": 18, "c": 30}, "isotopically_pure_conductivity_W_per_m_K": 23, "conductivity_in_100_nm_grains_W_per_m_K": 17, "lattice_thermal_diffusivity_mm2_per_s": 7.2, "isochoric_heat_capacity_MJ_per_m3_K": 3.08, "heat_carriers": {"median_free_path_nm": 16, "median_speed_km_per_s": 3.9, "median_lifetime_ps": 4.2, "percent_of_heat_capacity_that_carries_half_the_heat": 6.5}, "frequency_below_which_heat_is_carried_cm-1": {"50%": 154, "90%": 320}, "percent_of_heat_by_frequency_cm-1": {"0 to 50": 9, "50 to 100": 18, "100 to 150": 20, "150 to 200": 17, "200 to 250": 14, "250 to 300": 10, "300 to 350": 5, "350 to 400": 4, "over 400": 3}, "percent_of_heat_by_branch": {"1": 24, "2": 16, "3": 12, "4": 13, "5": 7, "6": 5, "7 to 18": 24}, "modes_that_carry_the_most_heat": [{"branch": 3, "at": "q = (1/11, 0, 1/17)", "equivalent_wavevectors": 8, "frequency_cm-1": 69, "speed_km_per_s": 7.5, "lifetime_ps": 16, "percent_of_heat": 1.6}, {"branch": 3, "at": "q = (1/11, 0, 0)", "equivalent_wavevectors": 4, "frequency_cm-1": 44, "speed_km_per_s": 6.6, "lifetime_ps": 35, "percent_of_heat": 1.6}, {"branch": 1, "at": "q = (1/11, 0, 0)", "equivalent_wavevectors": 4, "frequency_cm-1": 28, "speed_km_per_s": 4.2, "lifetime_ps": 80, "percent_of_heat": 1.5}, {"branch": 1, "at": "q = (1/11, 0, 1/17)", "equivalent_wavevectors": 8, "frequency_cm-1": 37, "speed_km_per_s": 4.0, "lifetime_ps": 38, "percent_of_heat": 1.1}, {"branch": 3, "at": "q = (0, 0, 1/17)", "equivalent_wavevectors": 2, "frequency_cm-1": 52, "speed_km_per_s": 8.0, "lifetime_ps": 33, "percent_of_heat": 1.1}, {"branch": 1, "at": "q = (1/11, 1/11, 0)", "equivalent_wavevectors": 4, "frequency_cm-1": 25, "speed_km_per_s": 2.8, "lifetime_ps": 130, "percent_of_heat": 0.9}, {"branch": 1, "at": "q = (2/11, 1/11, 1/17)", "equivalent_wavevectors": 16, "frequency_cm-1": 57, "speed_km_per_s": 4.4, "lifetime_ps": 17, "percent_of_heat": 0.9}, {"branch": 1, "at": "q = (2/11, 1/11, 0)", "equivalent_wavevectors": 8, "frequency_cm-1": 53, "speed_km_per_s": 5.8, "lifetime_ps": 19, "percent_of_heat": 0.9}], "heat_capacity_weighted_anharmonic_linewidth_percent_of_frequency": 1.2, "cubic_forces_at_classical_thermal_displacements_percent_of_harmonic": 18, "four_phonon_percent_of_heat_carrying_phonons_scattering": 8, "tunnelling_percent_of_conductivity": 2}, "measured": ["Measured: thermal conductivity 15 W/(m K) (293 K).", "Measured: thermal conductivity 21 W/(m K) (single crystal, in the basal plane).", "Measured: thermal conductivity 30 W/(m K) (single crystal, along c).", "Measured: thermal conductivity 14.6 W/(m K) (329 K).", "Measured: thermal conductivity 0.151 W/(cm K) (293 K).", "Measured: thermal conductivity 21 W/(m K) (single crystal, along c, at 273 or 293 K)."], "structure": {"cell": {"a": 4.622, "c": 3.046}, "sites": [["Mg", "2a", 0, 0, 0], ["F", "4f", 0.303, 0.303, 0]], "relaxed_in": "r²SCAN", "starting_structure": "a calculated one from the Materials Project"}, "ground_state": {"method": "r²SCAN", "program": "dft", "energy_above_hull_meV_per_atom": 0, "magnetic_order": "none"}, "notes_on_the_results": {"notes": ["The conductivity would be 10% higher without four-phonon scattering, and 2% lower in the relaxation-time approximation.", "Our own correction for the longest sound waves, which phono3py's mesh samples poorly, gives 5% of the conductivity.", "A separate calculation of its harmonic spectrum, by frozen waves, found no imaginary mode at its own wavevectors.", "The remaining notes are on the crystal's structure and ground state.", "The crystal's relaxation began in space group Pnnm with 6 atoms in the primitive cell, and ended within 0.03 Å of the higher symmetry of space group P4_2/mnm."]}, "run_times": {"this_property": ["Drawing of randomly displaced supercells: 1 s on 4 vCPUs (AMD EPYC).", "r²SCAN single point, 112 runs: from 4 s (18 atoms, 12 k-points) to 17 s (30 atoms, 3×3×3 k-mesh) on 4 vCPUs (AMD EPYC), summing to 15 min.", "r²SCAN DFPT permittivity and Born charges with their ground state (6 atoms, 128 k-points, 128-point k-mesh for the density and further k-points of its own for the field's response): 8 s on 4 vCPUs (AMD EPYC).", "phono3py and FourPhonon, phonon Boltzmann transport with three-phonon scattering and randomly sampled four-phonon processes, after a fit of force constants to given forces (6 atoms, 2,057 three-phonon q-points): 4.1 min on 16 vCPUs (Intel Xeon).", "Together these used 2.1 vCPU-hours."]}}